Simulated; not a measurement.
{"formula": "SiC", "space_group": "P3m1", "property": "point defect", "of": {"defect": "B on Si's site", "site": ["Si", "1b", "1/3", "2/3", 0.2001]}, "method": {"name": "r²SCAN supercell at one k-point, searched from several starting structures in PBEsol, corrected for its size, and set against HSE06's band edges", "program": "VASP 6.6.1, with our DFT code for the band edges and the permittivity, and pydefect 0.10.1 for the correction", "known_error": "Twenty-four acceptors' levels were 0.26 eV from measured ones on average, and mostly too deep, and localised holes were up to 0.8 eV too deep; formation energies were 0.5 eV off for Schottky and Frenkel pairs, nearly all in halides, and a like calculation of neutral oxygen vacancies was 0.8 eV off."}, "notes": ["Charges from +1 to −1 were calculated, in a supercell of 120 atoms whose images lie 10.7 Å apart. There, at one mean-value k-point, away from Γ, VASP relaxed ten defect structures with PBEsol, and then, with r²SCAN, the best at each charge that the defect held. A relaxation stops, often at its first step in the second functional, once it is predicted to gain under 4 meV more in the first or 8 meV in the second, and that gain is counted. One that runs out of steps may have up to 50 meV left. The size correction (after Kumagai and Oba) uses a static permittivity of 9.8 to 10.2 by axis. Of three sites it is on the one that is lowest at a charge of −1, by 0.03 and 0.11 eV in PBEsol. Its other charges were started only there, and on another site its levels may differ. Of the five sites that Si has, only three were calculated.", "The remaining notes are on the crystal's structure and ground state.", "The gap in r²SCAN is typically 20 to 30% too narrow, by our tests."], "caution": "Some of these results are doubtful; see the notes after them.", "values": {"host_band_gap_eV": 2.63, "stable_charges": [0, -1], "further_charges_may_be_stable": true, "transition_levels": [{"charges": "0/-1", "above_valence_band_eV": 0.41, "below_conduction_band_eV": 2.23}], "formation_energy_with_fermi_level_at_valence_band_top_eV": {"0": 2.52, "-1": 2.92}, "formation_energy_with_fermi_level_in_mid_gap_eV": 1.61, "growth_for_these_energies": {"favours_the_defect": "most", "chemical_potentials_from_elements_at_0_K_eV": {"B": -0.16, "Si": -0.6}, "in_equilibrium_with": ["elemental C", "solid B₄C from the Materials Project"]}, "unpaired_electrons": {"0": 1, "-1": 0}}, "measured": ["Measured on SiC (4H, P63mc): defect level above the valence band 647 meV, or 0.647 eV (for B, acceptor, photoluminescence).", "Measured on SiC (4H, P63mc): defect level above the valence band 0.65 eV (for B, acceptor, deep level).", "Measured on SiC (4H, P63mc): defect level above the valence band 0.3 eV (for B, acceptor).", "Measured on SiC (phase not stated): defect level above the valence band 300 meV (for B, shallow boron acceptor)."], "structure": {"cell": {"a": 3.078, "c": 12.593}, "sites": [["Si", "1a", 0, 0, 0], ["Si", "1a", 0, 0, 0.4005], ["Si", "1b", "1/3", "2/3", 0.2001], ["Si", "1b", "1/3", "2/3", 0.6005], ["Si", "1c", "2/3", "1/3", 0.8003], ["C", "1a", 0, 0, 0.15], ["C", "1a", 0, 0, 0.5509], ["C", "1b", "1/3", "2/3", 0.3505], ["C", "1b", "1/3", "2/3", 0.7505], ["C", "1c", "2/3", "1/3", 0.9503]], "relaxed_in": "r²SCAN", "starting_structure": "a calculated one from the Materials Project"}, "ground_state": {"method": "r²SCAN", "program": "our DFT code", "energy_above_hull_meV_per_atom": 0, "magnetic_order": "none"}, "notes_on_the_results": {"notes": ["Aligned by the mean electrostatic potential, HSE06's valence-band top lies 0.49 eV below r²SCAN's, and its conduction-band bottom 0.02 eV above r²SCAN's, whose gap is 2.12 eV with the supercell's settings. Unless it is said below, a deep level stays put while those edges move, so its depth changes by that edge's shift.", "At the level (0/−1) the hole is localised on and around one C (one with 1 B and 3 Si neighbours), though it is at the point of spreading. Its energy is taken from the orbital that it empties, in the distorted cell with that orbital filled, since r²SCAN would spread it out, and moves with the valence-band top from r²SCAN to HSE06. In our tests holes that spread this far over their neighbours came out 0.2 to 0.3 eV too deep in a cell of the usual size. It isn't known whether the defect can turn positive, since no starting structure put a second hole into the first one's distortion.", "At a charge of −1, it has 4 C at 1.76 Å, where Si had 4 C at 1.89 Å. At a charge of 0 the defect has the localised hole. 13% of its orbital is on one C, with 7% on another C nearby. The first C's bond to B, of 1.75 Å, lengthens by 0.16 Å, and its 3 bonds to Si, of 1.89 Å, shorten by 0.01 Å.", "The following capture's numbers are only for information, and aren't settled, since the carrier is loosely trapped, and in GaN such a one's emission came out 0.8 eV too low. At a charge of 0 the defect can capture an electron from the conduction-band bottom, which frees 2.23 eV. The atoms then move, by 0.5 amu^½ Å in mass-weighted distance, and give 0.24 eV to phonons, so the emission peaks at 1.99 eV. Of that relaxation, 0.09 eV is the correction for the cell's size, mostly for the ions' polarisation beyond it. The motion and its forces are only those within the cell. By the forces that set off that motion, the phonons' mean energy is 84 meV, and so the Huang–Rhys factor is 2.8. That makes the band 0.33 eV wide at half its height in the cold, and 0.35 eV at 300 K. The two states' parabolas cross 4.2 eV up, which is the classical barrier to capture without light. Any error in HSE06's gap passes into these energies.", "Only the nearest neighbours are listed, so longer bonds may be left out. HSE06 often makes so wide a gap too narrow, by a few tenths of an eV or, in the widest, by over 2 eV, so levels may lie further from one edge or both than is given, and one just inside the true gap may be missed. The edges' error also passes into the formation energies of charged states, and of those with a shallow or localised carrier.", "Another form of this crystal is 1 meV per atom lower, so this one may be unstable to a distortion that this supercell can't hold.", "The remaining notes are on the crystal's structure and ground state.", "Another structure of this formula is level with the crystal within the error of its estimate. The estimate rests on a stored DFT result in VASP's r²SCAN, shifted by a fit to the scale of our DFT code's r²SCAN. Only the shift depends on a structure that a learned potential relaxed."]}, "run_times": {"this_property": ["Our DFT code, r²SCAN single point (10 atoms, 144 k-points): 7 s on 4 vCPUs (AMD EPYC).", "Our DFT code, HSE06 single point with band energies (10 atoms, 144 k-points, bands at 1 k-point): 27 s on 16 vCPUs (AMD EPYC).", "Our DFT code, r²SCAN single point with band energies (10 atoms, 225 k-points, bands at 4 k-points): 5 s on 4 vCPUs (AMD EPYC).", "Our DFT code, r²SCAN DFPT Γ-point phonons, permittivity and Born charges with their ground state (10 atoms, 144 k-points, further k-points of its own for the field's response): 15 s on 16 vCPUs (AMD EPYC).", "pydefect, finite-size charge corrections, 13 runs: 2 to 5 s each on 4 vCPUs (AMD EPYC), summing to 38 s.", "Its runs, timed or not, include those on the perfect crystal, and any on an element, but not those behind its hull of competing phases."]}}